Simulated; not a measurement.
{"formula": "C3H7NO4", "space_group": "Pna2_1", "property": "refractive index and optical absorption", "method": {"name": "r²SCAN+rVV10 by independent particles, moved to HSE06's gap, without excitons, local fields, phonons or spin–orbit coupling", "program": "dft", "known_error": "In our tests on three crystals of molecules or rare-gas atoms the refractive index was 6 to 9% too high, partly because their relaxed cells are denser than the measured ones."}, "notes": ["The onsets rest on HSE06's gap, which is too narrow in such crystals, and leave out excitons, which lower a real edge and so take back much of that error, or reverse it. In our two tests, that gap lay 0.3 and 0.4 eV above the measured edge of absorption.", "The remaining notes are on the crystal's structure and ground state.", "In a crystal of molecules, the gap in r²SCAN+rVV10 was typically 35 to 45% narrower than by G₀W₀ in our tests."], "structure": {"cell": {"a": 10.227, "b": 6.191, "c": 8.189}, "sites": [["C", "4a", 0.0488, 0.1208, 0], ["C", "4a", 0.1857, 0.1407, 0.0694], ["C", "4a", 0.2386, 0.9263, 0.1319], ["H", "4a", 0.0176, 0.9488, 0.59], ["H", "4a", 0.0455, 0.3787, 0.8594], ["H", "4a", 0.0538, 0.0125, 0.895], ["H", "4a", 0.0783, 0.5089, 0.5965], ["H", "4a", 0.1797, 0.8702, 0.2348], ["H", "4a", 0.2299, 0.8086, 0.0329], ["H", "4a", 0.2468, 0.7111, 0.4812], ["O", "4a", -0.0028, 0.325, 0.955], ["O", "4a", 0.1051, 0.2624, 0.3202], ["O", "4a", 0.1305, 0.4454, 0.6854], ["O", "4a", 0.2407, 0.9492, 0.7076], ["N", "4a", 0.183, 0.2972, 0.21]], "relaxed_in": "r²SCAN+rVV10", "starting_structure": "a measured one from the Crystallography Open Database"}, "values": {"refractive_index_at_long_wavelengths": 1.57, "electronic_permittivity": 2.46, "refractive_index_at_589_nm": 1.59, "refractive_index_at_589_nm_by_polarisation": {"along a": 1.61, "along b": 1.59, "along c": 1.56}, "birefringence_at_long_wavelengths": 0.039, "birefringence_at_589_nm": 0.044, "abbe_number": 47, "onset_of_direct_absorption_at_1_per_μm_eV": 5.0, "onset_above_band_gap_eV": 0.08, "onset_of_direct_absorption_at_10_per_μm_eV": 5.08, "direct_absorption_at_589_nm_per_μm": 0, "efficiency_of_an_ideal_solar_cell_0.5_μm_thick_by_direct_absorption_percent": 0.0}, "ground_state": {"method": "r²SCAN+rVV10", "program": "dft", "energy_above_hull_meV_per_atom": 410, "magnetic_order": "none"}, "notes_on_the_results": {"notes": ["Every transition is moved up by 1.44 eV, which makes the least direct gap 4.95 eV, as in HSE06. The band gap in HSE06 is 4.92 eV, and without phonons nothing is absorbed between the two.", "The transition across r²SCAN+rVV10's least direct gap, at Γ, is forbidden or nearly so: its Kane energy 2|p|²/m is under 0.01 eV. The first transition at that point whose mean Kane energy is 1 eV or more lies 1.51 eV higher.", "The polarisations' onsets lie close together: their spread, from where one reaches 1 per μm to where all do, is 0.04 eV.", "Up to 12 eV, the mean ε₂, smoothed by 0.1 eV, has peaks of 0.72 at 5.2 eV, 4.0 at 6.7 eV, 1.0 at 9.2 eV and 1.5 at 9.8 eV.", "The remaining notes are on the crystal's structure and ground state.", "Its volume ends 7% smaller than in the measured structure from which it began. The calculation leaves out thermal and zero-point expansion."]}, "run_times": {"this_property": ["HSE06 single point with band energies (60 atoms, 12 k-points, bands at 8 k-points): 39 s on 16 vCPUs (AMD EPYC).", "r²SCAN+rVV10 single point with independent-particle optics (60 atoms, 36 k-points, 18-point k-mesh for the optics, 230 bands, k·p interpolation between the k-points): 33 s on 16 vCPUs (AMD EPYC).", "r²SCAN+rVV10 single point with independent-particle optics (60 atoms, 36 k-points, 1 k-point for the optics, 87 empty bands): 35 s on 16 vCPUs (AMD EPYC).", "Together these used 29 vCPU-minutes."]}}